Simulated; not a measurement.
{"formula": "Cr3NiAs4", "space_group": "P2/m", "property": "magnetocrystalline anisotropy and orbital moments", "method": {"name": "r²SCAN with spin–orbit coupling, in the projected form, by second variation, summed by tetrahedra, without the spins' canting", "program": "dft", "known_error": "On 20 ferromagnetic metals in our tests, given their measured structures and orders, it had the measured easy direction for 16 and the anisotropy constant within a factor of two for 10, but another order can reverse its sign. r²SCAN has no unique form for spins that can tilt. On 60 random magnets with small cells, in the DFT code but with smearing, older PAW data and coarser k-meshes, the spin–orbit part in its multicollinear form, which we trust less, differed from the projected form's by a median of 21%, and had the other sign for 6."}, "notes": ["These values belong to the calculated collinear order, which may well not be the real one, and another order would have others.", "The anisotropy is for 0 K, and includes the dipolar energy. We haven't tested the orbital moments against measurements.", "The remaining notes are on the crystal's structure and ground state.", "r²SCAN puts the magnetic metals Cr, Fe and Co too low in energy beside many of their compounds, so one that has been made can seem unstable, most of all where that element is among its competing phases.", "r²SCAN can give a metal moments that are too large, or that the real one lacks, and can choose the wrong order.", "r²SCAN's large moments on Cr made several metals' volumes over 5% too large in our tests."], "caution": "Some of these results are doubtful; see the notes after them.", "structure": {"cell": {"a": 5.379, "b": 3.711, "c": 6.485, "beta": 90.07}, "sites": [["Cr", "1a", 0, 0, 0], ["Cr", "1d", 0.5, 0, 0], ["Cr", "1f", 0, 0.5, 0.5], ["Ni", "1h", 0.5, 0.5, 0.5], ["As", "2m", 0.2678, 0, 0.3367], ["As", "2n", 0.2553, 0.5, 0.8296]], "relaxed_in": "r²SCAN", "starting_structure": "a calculated one, made by putting other elements into a structure from the Materials Project or the Crystallography Open Database and relaxing it with the learned potential PET-OMat"}, "values": {"anisotropy_constant_MJ_per_m3": 0.078, "anisotropy_energy_meV_per_magnetic_atom": 0.016, "easy_axis": "b", "hard_axis": "[1 0 0.20]", "direction_is_clear_of_the_k_point_error": false, "spin_magnetisation_T": 0.4, "orbital_moments_μB": {"spins along b": {"Cr1": -0.007, "Cr2": -0.006, "Cr3": -0.007, "Ni": 0.051, "As1": 0.002}, "spins along [−0.29 0 1]": {"Cr1": -0.006, "Cr2": -0.006, "Cr3": -0.009, "Ni": 0.046, "As1": 0.002}}}, "ground_state": {"method": "r²SCAN", "program": "dft", "energy_above_hull_meV_per_atom": 35, "magnetic_order": "ferrimagnetic"}, "notes_on_the_results": {"notes": ["In the calculated order, spins are opposed in all of the Cr1–Cr2 pairs at 2.69 Å and in none of the Cr3–Ni pairs at 2.69 Å. An element's sites are numbered as they come in the structure. The real crystal's pattern can be another.", "Spin–orbit coupling is added to the collinear state by second variation. In r²SCAN the spin moments within atomic spheres are Cr1 3.02, Cr2 −2.51, Cr3 3.00, Ni 0.80, As1 −0.04, As2 −0.03 μB. The magnetic atoms are taken to be those of Cr1, Cr2, Cr3 and Ni.", "The easiest direction comes out as b. Spins along [−0.29 0 1] cost 0.0158 meV per magnetic atom more, and along [1 0 0.20], the hardest, 0.0804. The barrier between the first two is K = 0.078 MJ/m³, to within about 0.048 from the k-points and how they are summed. K is too near its error, so which direction is easier isn't settled.", "In meV per magnetic atom, the energy along [−0.29 0 1] less that along b is made of +0.0056 from spin–orbit coupling in second variation with smearing, −0.0003 from removing the smearing and +0.0105 from the dipolar fields between the atoms (without a sample's shape). Half the change in each element's spin–orbit energy is Cr +0.0029, Ni +0.0136, As −0.0134. That splits what two elements cause together equally between them, and would add up to the first part if second order were exact.", "Orbital moments are means over a site's atoms, projected on orthogonalised (Löwdin) atomic orbitals, in second variation, and positive where parallel to the atom's spin.", "The anisotropy field 2|K|/M would be 0.49 T and the hardness 0.79, but no field, magnetic hardness or energy product is given as a value, since K's sign isn't settled.", "The elements' parts nearly cancel, so second variation may be far off a self-consistent result.", "The dipolar part is summed over the spin density of the run without spin–orbit coupling. It leaves out each atom's field on itself, taking an atom to be all the points that lie nearest to it. With touching spheres as the atoms, it would be +0.0107 meV per magnetic atom, in place of +0.0105.", "In its projected form, r²SCAN sees the spin density only along the direction that is being tested, so a tilt of the spins away from that direction has no exchange field. Symmetry lets the spins cant when they lie along some of these directions. The projected form leaves out the energy of that canting, which can exceed the whole anisotropy, and reverse its sign.", "The finest k-mesh has 2,400 points. The directions' energies are summed on it by tetrahedra, which have no smearing but converge more slowly with the k-mesh. The density, the spin and orbital moments and the elements' shares have a Gaussian smearing of 0.1 eV. The PAW data and the cutoff, of 528 eV, are the defaults of the DFT code.", "The remaining notes are on the crystal's structure and ground state.", "The crystal's relaxation began in space group Pm with 8 atoms in the primitive cell, and ended within 0.03 Å of the higher symmetry of space group P2/m."]}, "run_times": {"this_property": ["r²SCAN single point (8 atoms, 300 k-points, spin-polarised): 40 s on 4 vCPUs (Intel Xeon).", "NumPy and SciPy, dipolar sum over the spin density: 4 s on 4 vCPUs (Intel Xeon).", "r²SCAN single point with force-theorem magnetic anisotropy, continued from the converged state (8 atoms, 300 k-points, 2,400-point k-mesh for the non-self-consistent bands, spin-polarised): 5.7 min on 4 vCPUs (Intel Xeon).", "Together these used 26 vCPU-minutes."]}}